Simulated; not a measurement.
{"formula": "GaAl", "space_group": "I4_1/amd", "property": "optical response and colour of a metal", "method": {"name": "r²SCAN", "program": "dft", "known_error": "In our tests on 21 metals, its reflectance near 633 nm missed the measured one by 4 percentage points in the median, but by 19 to 28 in copper, TiN and AuAl₂, and in an earlier test by 38 in VN."}, "notes": ["The spectrum is that of independent particles, without local fields or spin–orbit coupling. The free electrons' damping isn't calculated, but taken as 0.1 eV. The transitions between bands are smeared by 0.1 eV, and their lifetimes, which would smooth peaks and dips, are left out.", "A reflectance is a flat surface's at normal incidence, and the colour is that of its mirror reflection in daylight. They and ε are means over polarisations. The film is free-standing and has that mean ε, and the sunlight is AM1.5G. The sphere is far smaller than the wavelength, and a value for a range is a mean over photon energy.", "The lowest plasmon is taken as the first energy at which ε₁ rises through zero with an ε₂ under 2, or under 5 if that zero is sharp. The strongest peak of energy loss can lie far higher. Over 8 eV ε₁ often grazes zero, so the plasmon can be many eV wide, and another zero could have counted. Its energy hasn't been tested against measurement."], "values": {"unscreened_plasma_energy_of_free_electrons_eV": 12.53, "least_unscreened_plasma_energy_over_polarisations_eV": 12.45, "polarisation_of_plasmon_and_onset": "none, as they are those of the mean ε", "lowest_plasmon_eV": 14.69, "interband_onset_eV": null, "reflectance_percent": {"450 nm": 93, "550 nm": 93, "633 nm": 92, "650 nm": 91}, "permittivity_at_633_nm": {"ε1": -65, "ε2": 26}, "interband_ε2": {"0.5 eV": 143, "0.75 eV": 80, "1 eV": 59, "1.25 eV": 29, "1.5 eV": 39, "2 eV": 22, "3 eV": 4.9, "5 eV": 0.93}, "plasmonic_quality_−ε1/ε2_at_633_nm": 2.5, "colour_CIELAB": {"L*": 97, "a*": 0, "b*": 0, "C*": 1}, "sunlight_absorbed_by_an_opaque_piece_percent": 8, "daylight_through_a_10_nm_film_percent": 7, "width_of_hyperbolic_range_eV": 0.0, "absorption_of_a_small_sphere_in_water_um2_per_um3": {"400 to 700 nm": 1.8, "700 to 1350 nm": 0.76}, "mean_interband_ε2_from_800_to_2500_nm": 63}, "structure": {"origin_choice": 2, "cell": {"a": 3.96, "c": 8.439}, "sites": [["Ga", "4a", 0, 0.75, 0.125], ["Al", "4b", 0, 0.25, 0.375]], "relaxed_in": "r²SCAN", "starting_structure": "a calculated one from the Alexandria database"}, "ground_state": {"method": "r²SCAN", "program": "dft", "energy_above_hull_meV_per_atom": 95, "magnetic_order": "none"}, "notes_on_the_results": {"notes": ["The free electrons' plasma energy is 12.53 eV (12.4 across c and 12.7 along c). With the transitions between bands, the lowest plasmon lies at 14.69 eV, where the mean ε₁ rises through zero and ε₂, with the free electrons' part, is 0.04.", "Up to 8 eV, the mean ε₂ of the transitions between bands has a local peak of 49 at 1.6 eV. It is already over 1 at 0.3 eV, the lowest energy that is looked at, so no onset is given. A clear window, in which it stays under 1 just above the plasmon, is looked for only where the plasmon lies under 5 eV.", "At 633 nm, depending on the polarisation, it reflects 90% across c and 95% along c, a contrast of 5 points.", "Between 0.5 and 5 eV, a small sphere of it in water absorbs with its most prominent peak at 1.51 eV, where its cross-section for each volume is 1.5 μm² per μm³ and ε is −41 + 50i for the polarisation that absorbs most. By 5 eV that cross-section has risen further, to 15. The sphere's plasmon needs ε₁ near −3.5 and a small ε₂.", "The remaining notes are on the crystal's structure and ground state.", "The crystal's relaxation began in space group Fddd with 4 atoms in the primitive cell, and ended within 0.03 Å of the higher symmetry of space group I4_1/amd."]}, "run_times": {"this_property": ["r²SCAN single point with independent-particle optics (4 atoms, 864 k-points, 39 bands, k·p interpolation between the k-points): 2.2 min on 4 vCPUs (Intel Xeon)."]}}